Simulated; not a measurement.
{"formula": "YFeO3", "space_group": "Pnma", "property": "the electronic and static permittivities, Born charges and optical vibrations at Γ", "method": {"name": "the dielectric response, starting from the crystal as relaxed in r²SCAN+D4", "program": "our DFT code", "run_in": "r²SCAN+D4, with HSE06's ε∞", "as_run": ["Our DFT code calculated the vibrations at Γ and the Born charges in r²SCAN+D4, from the forces and the Berry phases with atoms moved, for the relaxed crystal, in its magnetic order. Perturbation theory here doesn't take that functional with spin, so the electronic permittivity is HSE06's, on the same structure. In our tests HSE06's electronic permittivity was 5% below the measured one in MnO, and 7 to 25% below PBEsol+U's in four oxides."], "by_quantity": ["birefringence: HSE06, on the structure from r²SCAN+D4, of the electrons alone, at long wavelengths; in size", "electronic permittivity: HSE06, on the structure from r²SCAN+D4", "refractive index: HSE06, on the structure from r²SCAN+D4, of the electrons alone, at long wavelengths"], "in_general": "Perturbation theory gives the electronic permittivity and, except in most magnets, the Born charges. Where it can't take the ground state's functional, another stands in. Harmonic vibrations give the ions' part. Against measurements, r²SCAN's electronic permittivity was typically 5% off (HSE06's 2%), at worst 31% high or 66% low, and the top frequency 3%. Across 120 crystals, r²SCAN's static permittivity was typically 4% off below 20, and 21% above. Our DFT code gives the electrons' response and force constants. A repeat uses VASP. Our own scripts take slopes where runs give only forces or Berry phases, impose symmetry and sum rules, find the modes, and apply Gonze and Lee's formulas."}, "notes": ["Our DFT code calculated the vibrations at Γ and the Born charges in r²SCAN+D4, from the forces and the Berry phases with atoms moved, for the relaxed crystal, in its magnetic order. Perturbation theory here doesn't take that functional with spin, so the electronic permittivity is HSE06's, on the same structure. In our tests HSE06's electronic permittivity was 5% below the measured one in MnO, and 7 to 25% below PBEsol+U's in four oxides."], "structure": {"cell": {"a": 5.591, "b": 7.583, "c": 5.258}, "sites": [["Y", "4c", 0.0702, 0.25, 0.4809], ["Fe", "4a", 0, 0, 0], ["O", "4c", 0.4606, 0.25, 0.6114], ["O", "8d", 0.1953, 0.5572, 0.6925]], "relaxed_in": "r²SCAN+D4", "starting_structure": "a measured one from the Crystallography Open Database"}, "values": {"electronic_permittivity": "4.96 (in HSE06, on the structure from r²SCAN+D4)", "static_permittivity": 28.5, "refractive_index": "2.227 (in HSE06, on the structure from r²SCAN+D4)", "birefringence": "0.05 (in HSE06, on the structure from r²SCAN+D4)", "lowest_optical_vibration_at_Γ_in_cm⁻¹": "96 (in r²SCAN+D4)", "highest_vibration_at_Γ_without_the_longitudinal_shift_in_cm⁻¹": "630 (in r²SCAN+D4)", "highest_vibration_at_Γ_with_the_longitudinal_shift_in_cm⁻¹": 694}, "notes_on_the_results": {"notes": ["Electronic permittivity ε∞, with the ions held: 5.08 along a, 4.85 along b and 4.95 along c, with a mean of 4.96. Well below the gap and above the vibrations, the mean gives a refractive index of 2.227, and the birefringence is 0.050.", "Born charges in e, as means over directions: Y +3.84, Fe +4.31, O1 −2.73 (principal values −3.43, −2.78 and −1.99), O2 −2.71 (principal values −3.56, −2.39 and −2.18).", "Static permittivity, with the ions free and the cell held: 27.2 along a, 29.6 along b and 28.6 along c, with a mean of 28.5. Of the 23.5 that the ions add to the mean, 4.02 comes from the vibration at 239 cm⁻¹ (kinetic energy 61% Fe and 36% O), 3.15 from that at 305 cm⁻¹ (58% O and 35% Fe) and 3.14 from that at 169 cm⁻¹ (43% O, 40% Y and 17% Fe). The lowest vibration that adds 0.1 or more is at 133 cm⁻¹ (62% Y and 33% Fe), and adds 0.19. The polar vibrations' mean frequency, weighted by what each adds and taken over inverse squares, is 232 cm⁻¹.", "Optical vibrations at Γ, without the longitudinal shift, run from 96 to 630 cm⁻¹, and number 57. The lowest one's kinetic energy is 63% Y, 20% O and 17% Fe, and the highest one's 100% O. With the field that a long polar wave brings, the highest frequency in any direction is 694 cm⁻¹, and that vibration's kinetic energy is 78% O and 14% Fe.", "For comparison, the crystal was relaxed again and calculated wholly in PBEsol, with a U of 3.5 eV on Fe, without dispersion forces. Its volume there is 0.1% larger. That gives a mean electronic permittivity of 6.41 and a static one of 27.5, with the lowest vibration at 91 cm⁻¹."]}, "run_times": {"this_calculation": ["Our DFT code, r²SCAN+D4 finite-difference Γ-point phonons with their ground state (20 atoms, 72 k-points, spin-polarised): 6.4 min on 16 vCPUs (AMD EPYC).", "Our DFT code, r²SCAN+D4 single point with Berry-phase polarisation, 18 runs (20 atoms, 144 k-points, spin-polarised): 86 s to 5.3 min each on 16 vCPUs, summing to 60 min.", "Our DFT code, HSE06 single point (20 atoms, 24 k-points, spin-polarised): 2.5 min on 16 vCPUs (Intel Xeon).", "Our DFT code, HSE06 DFPT permittivity and Born charges with their ground state (20 atoms, 24 k-points, spin-polarised): 8.5 min on 32 vCPUs (AMD EPYC).", "Our DFT code, PBEsol+U single point (20 atoms, 54 k-points, spin-polarised): 13 s on 4 vCPUs (AMD EPYC).", "Our DFT code, PBEsol+U single point (20 atoms, 180 k-points, spin-polarised): 27 s on 16 vCPUs (Intel Xeon).", "Our DFT code, PBEsol+U relaxation (20 atoms, 54 k-points, spin-polarised, 6 steps): 39 s on 16 vCPUs (AMD EPYC).", "Our DFT code, PBEsol+U single point with band energies, 2 runs (20 atoms, 180 k-points, spin-polarised): 13 s (bands at 5 k-points) and 38 s (bands at 102 k-points) on 16 vCPUs.", "Our DFT code, PBEsol+U DFPT Γ-point phonons, permittivity and Born charges with their ground state (20 atoms, 72 k-points, 288-point k-mesh for the field's response in a reduced basis, spin-polarised): 15 min on 16 vCPUs (AMD EPYC).", "Together these used 27 vCPU-hours."]}}